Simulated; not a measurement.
{"molecule": "AgO", "what": "The cross section and rate for the ionisation of silver monoxide by electrons, with its polarisability, in the gas", "formula": "AgO", "about": "Each species is calculated as one molecule in vacuum, in its lowest form found. Molecules are chosen to fill series, and some have never been made.", "series": ["The ions of MO, in the gas"], "method": {"structure": "The lowest form found of the neutral, a doublet, from starts that the learned potential OrbMol-v2 proposed. It was relaxed in ωB97X-D3(BJ), in PySCF.", "cross_section": "The binary-encounter-Bethe (BEB) model of Kim and Rudd (Phys. Rev. A 50, 3954), a formula with no fitted constant, on the binding and kinetic energies of Hartree–Fock orbitals from PySCF 2.15.1. Those are in def2-TZVP. The level with the largest share (100%) of the orbital that ωB97X-D3(BJ)'s ion lacks is moved to ωB97M-V's vertical ionisation energy, as is any that lies above that, and the others keep Hartree–Fock's energies, which are often too deep. The rates depend strongly on those levels, so they're rougher than the peak. It's the total over all the ions that a collision gives, but leaves out excitation followed by autoionisation. Orbitals of like energies are listed together. Atoms beyond Ne have that basis uncontracted, and SBKJC core potentials, after Huo and Kim (Chem. Phys. Lett. 319, 576). Ionisation from those cores is left out.", "on_G₀W₀'s_levels": "The same sum, on ωB97X-D3(BJ)'s orbitals in that basis, with their binding energies from PySCF's G₀W₀ (density-fitted, by analytic continuation), and with no level moved. Each estimates a band of the photoelectron spectrum, without spin–orbit coupling, though beyond about 20 eV a real band often breaks up into satellites. Levels that DFT puts deeper than 40 eV only keep DFT's energies, and are marked so. A level's make-up is Löwdin's, in the free atoms' orbitals. Each spin has levels of its own, which only roughly stand for the ion's multiplets.", "dipole_and_polarisability": "ωB97M-V without its VV10 term, in PySCF, with all electrons in x2c-TZVPPall and diffuse functions. The polarisability is the electronic part alone, from the dipole in small static fields."}, "checks_against_measurements": ["On 1 measured peak cross section of a transition metal's compound, BEB on Hartree–Fock's levels is off by 0.30 Å² (2.0%), but that is too few to judge. BEB on G₀W₀'s levels is off by 9.7%.", "The rates, and the cross sections away from the peak, aren't checked.", "On 23 measured first photoelectron bands of transition metals' compounds (mostly closed shells), G₀W₀ is off by a mean of 0.25 eV (2.6%) and at most 0.7 eV, which passes the limit of 5% that was set beforehand. Their deeper levels aren't checked.", "On 16 measured polarisabilities (of hydrides, halides, three metallocenes and OsO4), ωB97M-V is off by a mean of 0.31 Å³ (3.6%), which passes the limit of 6% that was set beforehand, as do its trends. It had no case like this one, so this counts as unchecked."], "vertical_ionisation_energy_eV": {"ωB97M-V": 9.01, "PBE0-D3(BJ)": 9.05, "r²SCAN-D4": 9.16, "B2GP-PLYP-D3(BJ)": 9.07, "CCSD(T)": 9.09}, "Hartree–Fock_orbitals_[binding_eV,kinetic_eV,electrons]": [[9.3, 54.2, 1], [9.9, 62.1, 1, "moved to the ionisation energy"], [11.0, 69.2, 1], [11.3, 68.4, 1], [13.4, 81.8, 1], [14.8, 91.8, 7], [15.1, 88.0, 1], [15.6, 80.8, 2], [28.0, 76.4, 1], [32.9, 82.4, 1], [75.2, 75.6, 6], [116.8, 50.6, 2], [557.3, 794.7, 2]], "BEB_cross_section_Å²": {"10 eV": 0.0921, "12 eV": 0.367, "15 eV": 0.904, "20 eV": 2.28, "30 eV": 4.2, "50 eV": 5.96, "70 eV": 6.52, "100 eV": 6.65, "200 eV": 5.78, "500 eV": 3.69, "1000 eV": 2.32}, "its_peak": {"eV": 92, "Å²": 6.66}, "BEB_rate_coefficient_for_Maxwellian_electrons_m³_per_s": {"kT = 2 eV": {"value": 1.9e-16, "with_the_methods'_highest_and_lowest_ionisation_energies": [1.8e-16, 1.9e-16]}, "kT = 3 eV": {"value": 1.4e-15, "with_the_methods'_highest_and_lowest_ionisation_energies": [1.3e-15, 1.4e-15]}, "kT = 5 eV": {"value": 8.5e-15, "with_the_methods'_highest_and_lowest_ionisation_energies": [8.4e-15, 8.5e-15]}, "kT = 10 eV": {"value": 4.3e-14, "with_the_methods'_highest_and_lowest_ionisation_energies": [4.3e-14, 4.3e-14]}}, "on_G₀W₀'s_levels": {"G₀W₀_levels_[binding_eV,kinetic_eV,electrons,make-up]": [[9.1, 65.0, 1, "91% O 2p"], [9.3, 55.5, 1, "64% O 2p"], [10.0, 67.2, 2, "76% O 2p"], [11.5, 78.8, 1, "72% O 2p, 28% Ag 4d"], [13.2, 89.9, 8, "95% Ag 4d"], [13.7, 81.7, 2, "72% Ag 4d, 27% O 2p"], [25.1, 79.2, 1, "93% O 2s"], [27.5, 82.8, 1, "95% O 2s"], [65.7, 76.1, 6, "100% Ag 4p", "DFT's"], [103.5, 51.5, 2, "100% Ag 4s", "DFT's"], [522.0, 794.0, 2, "100% O 1s", "DFT's"]], "BEB_cross_section_Å²": {"10 eV": 0.088, "12 eV": 0.481, "15 eV": 1.38, "20 eV": 3.02, "30 eV": 5.17, "50 eV": 7.06, "70 eV": 7.63, "100 eV": 7.71, "200 eV": 6.62, "500 eV": 4.19, "1000 eV": 2.62}, "its_peak": {"eV": 88, "Å²": 7.74}, "BEB_rate_coefficient_for_Maxwellian_electrons_m³_per_s": {"kT = 2 eV": 2.5e-16, "kT = 3 eV": 1.9e-15, "kT = 5 eV": 1.1e-14, "kT = 10 eV": 5.4e-14}, "agreement": "Its first level, at 9.08 eV, is 1% above ωB97M-V's vertical ionisation energy. Its peak is 16% above that on Hartree–Fock's levels, and its rate at kT = 3 eV is 35% above theirs."}, "in_ωB97M-V": {"dipole_moment_D": 5.47, "mean_polarisability_Å³": 4.59}, "atoms_in_ωB97X-D3(BJ)_Å": "Ag 0.000 0.000 0.000; O -1.080 -1.669 -0.285", "run_times": ["ωB97X-D3(BJ) relaxations of a neutral species, with its vibrations, and its single points in four functionals and with spin–orbit coupling, and its ions at that structure, its Hartree–Fock orbitals and its dipole in small fields, in PySCF (2 atoms): 150 s on 4 vCPUs (AMD EPYC).", "ωB97X-D3(BJ) single points of a neutral and its cation, with the neutral's Hartree–Fock orbitals and G0W0 levels, in PySCF (2 atoms): 19 s on 4 vCPUs (AMD EPYC)."]}